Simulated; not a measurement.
{"formula": "LaCuO3", "space_group": "Pbcm", "property": "relaxed structure and formation energy", "method": {"name": "r²SCAN", "program": "dft", "known_error": "On oxides and halides in our tests, it missed measured formation enthalpies by 0.07 eV per atom and volumes by 1% on average. Its competing phases and elements may have used any of our builds. Put on one zero, their energies agreed within 0.13 meV per atom in nine of ten, but about one magnetic run in fifty ended in another state."}, "notes": ["A learned potential took the relaxation's first steps, and DFT finished it. No distortion of lower symmetry was looked for, except any that an order of spins or orbitals brings, so the crystal may be unstable against one.", "The hull is built from a list of measured and predicted phases of these elements, in the same method. Most of those were relaxed by a learned potential and then loosely by DFT, which in a few left the potential's cell as it was.", "In our tests the cohesive energies of 22 transition metals missed by 0.4 eV per atom on average, and a compound carries its elements' errors in proportion.", "A label such as O1 counts that element's sites, in the structure's order.", "The formation energy is relative to double hcp La, fcc Cu and O₂ molecules.", "In our tests on oxides and fluorides of Cu or Ag that is beyond divalent, the gap in r²SCAN was typically 45 to 65% narrower than HSE06's, which may itself be too wide."], "structure": {"cell": {"a": 4.028, "b": 12.725, "c": 5.422}, "sites": [["La", "4d", 0.2406, 0.0858, 0.25], ["Cu", "4d", 0.4008, 0.826, 0.25], ["O", "4c", 0.3856, 0.25, 0], ["O", "8e", 0.2464, 0.5848, 0.5175]], "relaxed_in": "r²SCAN", "before_relaxation": {"source": "a calculated one from the Alexandria database", "space_group": "Pbcm", "cell": {"a": 4.038, "b": 12.824, "c": 5.466}, "sites": [["La", "4d", 0.2421, 0.0851, 0.25], ["Cu", "4d", 0.4016, 0.8259, 0.25], ["O", "4c", 0.3796, 0.25, 0], ["O", "8e", 0.2456, 0.5838, 0.5158]]}}, "values": {"formation_energy_eV_per_atom": -2.243, "energy_above_hull_meV_per_atom": 23, "cohesive_energy_eV_per_atom": 5.51, "band_gap_eV": 1.2, "gap_is_direct": false, "least_direct_gap_eV": 1.33, "density_g_per_cm3": 5.99, "volume_Å3_per_atom": 13.9, "magnetic_order": "none", "dimensions_of_bonding": 3, "is_polar": false, "nearest_neighbours_Å": {"Cu–O": 1.81, "La–O": 2.44}, "neighbours": {"La": "8 O at 2.44 to 2.56 Å [LaO₈ cube]", "Cu": "4 O (2 at 1.81 and 2 at 1.87 Å) [CuO₄ square]", "O1": "2 Cu at 1.87 Å (125° apart) and 2 La at 2.56 Å", "O2": "1 Cu at 1.81 Å and 3 La (1 at 2.44, 1 at 2.51 and 1 at 2.52 Å)"}, "shortest_distances_of_other_pairs_Å": {"La–Cu": 3.27, "Cu–Cu": 3.33, "La–La": 3.98}, "lowest_mixture_of_other_formulas": [{"formula": "LaCu2O4", "space_group": "C2/c", "share_of_atoms": 0.7, "formation_energy_eV_per_atom": -1.852, "structure_is_from": "the Materials Project"}, {"formula": "La2O2(O2)", "space_group": "C2/m", "share_of_atoms": 0.3, "formation_energy_eV_per_atom": -3.141, "structure_is_by_analogy": true}], "energy_above_that_mixture_meV_per_atom": -4}, "measured": ["Measured on LaCuO3 (P4/mmm): volume 11.59 Å³/atom (diffraction)."], "notes_on_the_results": {"notes": ["Through its 8 O, La shares edges with 6 La and 4 Cu, and corners with 2 La and 2 Cu. Through its 4 O, Cu shares edges with 4 La, and corners with 2 La and 2 Cu (Cu–O–Cu 125°).", "The crystal lies 23 meV per atom above another structure of this formula, a measured one (COD 1551940) in space group R-3c. That structure has a formation energy of −2.266 eV per atom and 11.5 Å³ per atom, and is listed with 10 atoms in its primitive cell. On its own mesh of k-points, that structure's gap is 0.5 eV in r²SCAN (a full calculation may find another magnetic order, and a gap that differs by about 1 eV).", "The relaxed crystal is itself among the listed phases, one built by analogy with a form of LaAuO₃.", "No lower state came from starting with parallel or opposed spins.", "The band gap is indirect, from the zone-boundary point k = (0.5, 0, 0) to a point near k = (0, 0, 0.33). The least direct gap lies at a point near k = (0, 0, 0.3). Here k is in the reciprocal axes of the conventional cell."]}, "run_times": {"relaxation_and_ground_state": ["The learned potential PET-MAD, first guess at the structure, which DFT may not use (20 atoms): 11 s on 4 vCPUs (AMD EPYC).", "r²SCAN single point, 4 runs (20 atoms): from 8 s (24 k-points, light settings) to 24 s (140 k-points) on 4 vCPUs (AMD EPYC), summing to 65 s.", "r²SCAN relaxation (20 atoms, 40 k-points, 5 steps): 9 s on 16 vCPUs (AMD EPYC).", "r²SCAN single point with band energies (20 atoms, 40 k-points, bands at 80 k-points): 12 s on 16 vCPUs (AMD EPYC).", "r²SCAN single point with band energies (20 atoms, 40 k-points, bands at 26 k-points): 11 s on 4 vCPUs (AMD EPYC).", "Together these used 11 vCPU-minutes."]}}